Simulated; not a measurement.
{"formula": "Ba2Pd4Bi3Sb", "space_group": "P-4m2", "property": "optical response and colour of a metal", "method": {"name": "r²SCAN+rVV10", "program": "dft", "known_error": "In our tests on 21 metals, its reflectance near 633 nm missed the measured one by 4 percentage points in the median, but by 19 to 28 in copper, TiN and AuAl₂, and in an earlier test by 38 in VN."}, "notes": ["The spectrum is that of independent particles, without local fields or spin–orbit coupling. The free electrons' damping isn't calculated, but taken as 0.1 eV. The transitions between bands are smeared by 0.1 eV, and their lifetimes, which would smooth peaks and dips, are left out.", "A reflectance is a flat surface's at normal incidence, and the colour is that of its mirror reflection in daylight. They and ε are means over polarisations. The film is free-standing and has that mean ε, and the sunlight is AM1.5G. The sphere is far smaller than the wavelength, and a value for a range is a mean over photon energy. The dip is the lowest clear local minimum from 390 to 750 nm, and its place is only rough.", "The lowest plasmon is taken as the first energy at which ε₁ rises through zero with an ε₂ under 2, or under 5 if that zero is sharp. The strongest peak of energy loss can lie far higher. Over 8 eV ε₁ often grazes zero, so the plasmon can be many eV wide, and another zero could have counted. Its energy hasn't been tested against measurement."], "values": {"unscreened_plasma_energy_of_free_electrons_eV": 3.72, "least_unscreened_plasma_energy_over_polarisations_eV": 1.7, "polarisation_of_plasmon_and_onset": "across c", "lowest_plasmon_eV": 10.82, "interband_onset_eV": null, "reflectance_percent": {"450 nm": 35, "550 nm": 37, "633 nm": 54, "650 nm": 54}, "permittivity_at_633_nm": {"ε1": -4.6, "ε2": 8.6}, "dip_in_reflectance": {"wavelength_nm": 500, "reflectance_percent": 26}, "interband_ε2": {"0.5 eV": 78, "0.75 eV": 35, "1 eV": 31, "1.25 eV": 19, "1.5 eV": 12, "2 eV": 7.9, "3 eV": 9.3, "5 eV": 7.4}, "plasmonic_quality_−ε1/ε2_at_633_nm": 0.53, "colour_CIELAB": {"L*": 69, "a*": 18, "b*": 8, "C*": 19}, "sunlight_absorbed_by_an_opaque_piece_percent": 43, "daylight_through_a_10_nm_film_percent": 55, "width_of_hyperbolic_range_eV": 0.0, "absorption_of_a_small_sphere_in_water_um2_per_um3": {"400 to 700 nm": 25, "700 to 1350 nm": 7.5}, "mean_interband_ε2_from_800_to_2500_nm": 31}, "structure": {"cell": {"a": 4.869, "c": 10.806}, "sites": [["Ba", "2g", 0, 0.5, 0.2448], ["Pd", "1a", 0, 0, 0], ["Pd", "1b", 0.5, 0.5, 0], ["Pd", "2g", 0, 0.5, 0.6191], ["Bi", "1c", 0.5, 0.5, 0.5], ["Bi", "2g", 0, 0.5, 0.876], ["Sb", "1d", 0, 0, 0.5]], "relaxed_in": "r²SCAN+rVV10", "starting_structure": "a calculated one from the Alexandria database"}, "ground_state": {"method": "r²SCAN+rVV10", "program": "dft", "energy_above_hull_meV_per_atom": 22, "magnetic_order": "none"}, "notes_on_the_results": {"notes": ["The free electrons' plasma energy is 3.72 eV (4.4 across c and 1.7 along c). The plasmon is given for light polarised across c, where the crystal conducts best. That polarisation's ε₁ first rises through zero at 2.30 eV, but with an ε₂ of 5.4 that is too damped to count as a plasmon. The lowest zero that is sharp, or has little loss, is the plasmon at 10.82 eV.", "Up to 8 eV, the mean ε₂ of the transitions between bands has a local peak of 9.3 at 3.0 eV. For light polarised across c, the ε₂ of the transitions between bands is already over 1 at 0.3 eV, the lowest energy that is looked at, so no onset is given. A clear window, in which it stays under 1 just above the plasmon, is looked for only where the plasmon lies under 5 eV.", "Between 0.5 and 5 eV, a small sphere of it in water absorbs with its most prominent peak at 2.21 eV, where its cross-section for each volume is 39 μm² per μm³ and ε is −2.2 + 5.3i for the polarisation that absorbs most. By 5 eV that cross-section has risen further, to 60. The sphere's plasmon needs ε₁ near −3.5 and a small ε₂.", "From 5.78 eV to 6.60 eV, ε₁ is negative for one polarisation and positive for another, and that is the widest of several such stretches. But to count as hyperbolic it has to be larger in size than ε₂ in both, and no such range is 0.05 eV wide. Within that stretch it comes nearest at 6.44 eV, where ε is −0.81 + 6.6i across c and 0.72 + 6.2i along c."]}, "run_times": {"this_property": ["r²SCAN+rVV10 single point with independent-particle optics (10 atoms, 256 k-points, 128-point k-mesh for the optics, 179 bands, k·p interpolation between the k-points): 2.9 min on 4 vCPUs (AMD EPYC)."]}}